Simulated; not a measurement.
{"formula": "C", "crystal": "diamond", "space_group": "Fd-3m", "property": "how much a point defect lowers the lattice thermal conductivity", "of": {"defect": "Ni on C's site", "site": "8a (0.125, 0.125, 0.125)", "charge": 2, "unpaired_electrons": 0, "guest's_distance_from_that_site_in_r²SCAN_Å": 0.0, "masses_amu": {"Ni": 58.7, "C": 12.0}, "1e20_per_cm3_as_percent_of_the_atoms": 0.056}, "series": ["Defects on C's site in diamond, at a charge of +2, as scatterers of heat", "Ni on C's site in diamond, at each charge, as a scatterer of heat", "Ni on C's site in different crystals, at a charge of +2, as a scatterer of heat"], "method": {"programs": "VASP 6.6.1 for the forces, phono3py 4.13 for three-phonon scattering and the Boltzmann equation, FourPhonon 1.3 for four-phonon scattering, and our own scripts for the sum over the three lowest branches, isotope scattering (by Tamura's formula), relaxations, force constants and T-matrix", "steps": ["The defect's spin and starting structure were taken from a separate search of ours in VASP, among several structures. By that search's energies in r²SCAN, set against HSE06's band edges, this is its stable charge for Fermi levels from 0 to 0.59 eV above the valence-band top, in a gap of 5.3 eV.", "It was relaxed in r²SCAN in supercells of 64 and 216 sites, and from r²SCAN's structure in HSE06 and in PBEsol in 64, each at that method's own lattice constants, in a uniform background charge. Since one k-point can distort a defect in the small supercell, r²SCAN relaxed it there with 4 symmetric ones, and the force that one alone then leaves was taken out of the other two methods' relaxations. Its distances and stretching constants are given for the large supercell in r²SCAN, and for the small one in the other two.", "In each of those, force constants were calculated for the guest and its first neighbours, and for any far-moved or spin-bearing atoms and their neighbours, by moves of ±0.02 Å, with symmetry used for equivalent atoms. In r²SCAN's small supercell that was done for the nearest 17 atoms, out to about the second neighbours, and every method takes the outer ones' part from there. HSE06 and PBEsol take the change from the small supercell to the large one from r²SCAN. Further out, to about 7 Å, the change in the force constants comes from the defect's strain and the pure crystal's third-order constants.", "Each phonon's rate of scattering is the T-matrix's, which holds to all orders for one defect in an endless crystal (after Mingo and others, 2010). It's averaged over the defect's orientations, multiplied by the concentration, and added to the phonon's other rates. A rate that is given for a frequency is a weighted mean over the phonons within about 12% of it, each scaled to it as the fourth power (or within about 20% and as the square, for the pure crystal's). So near a sharp resonance it can be far from the rate at that very frequency. Mass and bonds interfere, so their separate parts don't add up to the whole. A resonance here is a frequency at which one scattering channel's phase shift rises through an odd multiple of π/2, where that channel scatters as strongly as it can. It may be sharp or very broad, and is counted only if the shift goes on by at least 0.1π before it falls back. The shifts are found with the crystal's spectrum smoothed over about 0.2% of its highest frequency, so a resonance that needs a sharper feature of that spectrum, such as a flat band's edge, isn't counted. In 200 tests on coarser grids of frequencies and wavevectors, 96% gave the same result within 3%. In the others the lowest resonance moved by up to 60%, or was found on only one grid.", "The pure crystal was relaxed in each method, at 0 K and with no thermal expansion. HSE06's was relaxed in r²SCAN with the hybrid's change in the forces and stress added, as found in a supercell of 64 atoms.", "Its harmonic force constants come from moving each atom by ±0.02 Å, in r²SCAN in a supercell of 216 atoms. HSE06's and PBEsol's are those, plus the method's own difference from r²SCAN in 64 atoms. Each supercell has one k-point, away from Γ, and a cutoff of 420 eV.", "Its third- and fourth-order constants were fitted to the forces in small, randomly shaken supercells, in r²SCAN and in PBEsol. HSE06 has no fit of its own. It takes r²SCAN's, with the third order multiplied by 1.06, the ratio of the two methods' cubic forces in one shaken supercell.", "The conductivity is the lattice's alone, with three-phonon, four-phonon and natural isotope scattering, and is a mean over directions unless one is named. Relaxation times were summed over a mesh of 29,791 wavevectors, except in the three lowest branches, which our own script summed over 6,000 distinct ones that crowd towards Γ. There the three- and four-phonon rates are interpolated, with the three-phonon ones near Γ calculated on meshes two and four times as fine. For longer waves than were calculated, both are taken to fall as the square of the frequency. What the full solution of the Boltzmann equation adds to the relaxation times' result was taken from a mesh of 9,261 wavevectors, and the tunnelling between branches was added."], "known_error": "This method missed our pass mark against measurements at 300 K. For 11 impurities that give few free carriers, r²SCAN's added thermal resistivity is typically off by a factor of 1.6, either way, where the mark was 1.5. The worst three are off by 2.5 to 3, and the conductivity itself typically by 22%. Of 21 pairs of their samples that differ clearly, 15 are in the right order. A twelfth impurity gave no result. It's much worse for dopants that give free carriers. For five in Si, 3C-SiC and GaN, the measured added resistivity is typically four times r²SCAN's, and can be far more, probably because the carriers' own scattering is left out. So these values aren't those of a crystal with that many free carriers. The change in the force constants is cut off beyond the nearest atoms, in every method alike. Against r²SCAN's own forces for a frozen sound wave, on ten dopants, that put the bonds' part of the scattering off by about 10% in the middle of the acoustic band, and by a typical factor of 1.5 (2.7 at worst) at the lowest frequencies tested, either way. Against published calculations of 12 defects, r²SCAN's added resistivity is within 40% for nine. For three shallow dopants it's about two to four times smaller than theirs, which we haven't explained."}, "results": {"r²SCAN": {"mean_conductivity_at_300_K_without_free_carriers_W_per_m_K": {"pure": 2250, "1e17 per cm³": 2230, "1e18 per cm³": 2100, "1e19 per cm³": 1510, "1e20 per cm³": 575, "1e21 per cm³": 170}, "defects_per_cm3_that_lower_it_by": {"a tenth": 1.6e+18, "half": 2.4e+19}, "with_1e20_defects_per_cm3": {"fall_at_300_K_percent": 74, "added_thermal_resistivity_at_300_K_m_K_per_kW": 1.3, "conductivity_at_300_K_with_part_of_the_scattering_W_per_m_K": {"the change of mass alone": 612, "the change of the bonds alone": 787}, "other_conductivities_W_per_m_K": {"at 200 K": {"pure": 4770, "with_defects": 911}, "at 400 K": {"pure": 1540, "with_defects": 500}, "at 600 K": {"pure": 964, "with_defects": 428}, "with boundaries that limit free paths to 20 nm, at 300 K": {"pure": 77.9, "with_defects": 63.3}, "with boundaries that limit free paths to 100 nm, at 300 K": {"pure": 314, "with_defects": 174}, "with boundaries that limit free paths to 1000 nm, at 300 K": {"pure": 1220, "with_defects": 341}}, "below_which_half_of_the_heat_is_carried_by_relaxation_times_at_300_K": {"frequency_THz": {"pure": 14}, "free_path_nm": {"pure": 500}}, "mean_scattering_rates_of_phonons_at_300_K_per_ns": {"4 THz": {"by_the_defects": 1.7, "by_their_mass_alone": 0.82, "by_their_bonds_alone": 0.27, "in_the_pure_crystal": 4.3}, "6 THz": {"by_the_defects": 42, "by_their_mass_alone": 6.3, "by_their_bonds_alone": 1.5, "in_the_pure_crystal": 8.7}, "8 THz": {"by_the_defects": 470, "by_their_mass_alone": 41, "by_their_bonds_alone": 5.6, "in_the_pure_crystal": 13}, "12 THz": {"by_the_defects": 48, "by_their_mass_alone": 350, "by_their_bonds_alone": 150, "in_the_pure_crystal": 19}, "16 THz": {"by_the_defects": 89, "by_their_mass_alone": 87, "by_their_bonds_alone": 120, "in_the_pure_crystal": 21}, "24 THz": {"by_the_defects": 110, "by_their_mass_alone": 74, "by_their_bonds_alone": 100, "in_the_pure_crystal": 40}}}, "lowest_resonance": {"frequency_THz": 7.4}, "the_guest's_neighbours": [{"to": "4 C", "distance_Å": 1.77, "stretching_constant_eV_per_Å2": 21.5}], "C's_neighbours_in_the_pure_crystal": [{"to": "4 C", "distance_Å": 1.54, "stretching_constant_eV_per_Å2": 13.8}], "principal_stiffnesses_against_moving_that_atom_alone_eV_per_Å2": {"Ni": [33.4, 33.4, 33.4], "C in the pure crystal": [46.2, 46.2, 46.2]}}, "HSE06": {"mean_conductivity_at_300_K_without_free_carriers_W_per_m_K": {"pure": 2510, "1e17 per cm³": 2480, "1e18 per cm³": 2330, "1e19 per cm³": 1670, "1e20 per cm³": 623, "1e21 per cm³": 181}, "defects_per_cm3_that_lower_it_by": {"a tenth": 1.5e+18, "half": 2.3e+19}, "with_1e20_defects_per_cm3": {"fall_at_300_K_percent": 75, "added_thermal_resistivity_at_300_K_m_K_per_kW": 1.2, "conductivity_at_300_K_with_part_of_the_scattering_W_per_m_K": {"the change of mass alone": 677, "the change of the bonds alone": 842}, "other_conductivities_W_per_m_K": {"at 200 K": {"pure": 5440, "with_defects": 982}, "at 400 K": {"pure": 1700, "with_defects": 540}, "at 600 K": {"pure": 1060, "with_defects": 463}, "with boundaries that limit free paths to 20 nm, at 300 K": {"pure": 79.3, "with_defects": 64.5}, "with boundaries that limit free paths to 100 nm, at 300 K": {"pure": 323, "with_defects": 179}, "with boundaries that limit free paths to 1000 nm, at 300 K": {"pure": 1300, "with_defects": 357}}, "below_which_half_of_the_heat_is_carried_by_relaxation_times_at_300_K": {"frequency_THz": {"pure": 14}, "free_path_nm": {"pure": 580}}, "mean_scattering_rates_of_phonons_at_300_K_per_ns": {"4 THz": {"by_the_defects": 1.9, "by_their_mass_alone": 0.77, "by_their_bonds_alone": 0.3, "in_the_pure_crystal": 3.3}, "6 THz": {"by_the_defects": 99, "by_their_mass_alone": 5.8, "by_their_bonds_alone": 1.8, "in_the_pure_crystal": 6.9}, "8 THz": {"by_the_defects": 170, "by_their_mass_alone": 37, "by_their_bonds_alone": 7.6, "in_the_pure_crystal": 11}, "12 THz": {"by_the_defects": 43, "by_their_mass_alone": 370, "by_their_bonds_alone": 290, "in_the_pure_crystal": 17}, "16 THz": {"by_the_defects": 92, "by_their_mass_alone": 91, "by_their_bonds_alone": 110, "in_the_pure_crystal": 19}, "24 THz": {"by_the_defects": 120, "by_their_mass_alone": 74, "by_their_bonds_alone": 100, "in_the_pure_crystal": 38}}}, "lowest_resonance": {"frequency_THz": 6.9}, "the_guest's_neighbours": [{"to": "4 C", "distance_Å": 1.76, "stretching_constant_eV_per_Å2": 21.7}], "C's_neighbours_in_the_pure_crystal": [{"to": "4 C", "distance_Å": 1.53, "stretching_constant_eV_per_Å2": 15.6}], "principal_stiffnesses_against_moving_that_atom_alone_eV_per_Å2": {"Ni": [32.4, 32.4, 32.4], "C in the pure crystal": [48.9, 48.9, 48.9]}}, "PBEsol": {"mean_conductivity_at_300_K_without_free_carriers_W_per_m_K": {"pure": 2220, "1e17 per cm³": 2200, "1e18 per cm³": 2070, "1e19 per cm³": 1490, "1e20 per cm³": 569, "1e21 per cm³": 166}, "defects_per_cm3_that_lower_it_by": {"a tenth": 1.6e+18, "half": 2.4e+19}, "with_1e20_defects_per_cm3": {"fall_at_300_K_percent": 74, "added_thermal_resistivity_at_300_K_m_K_per_kW": 1.3, "conductivity_at_300_K_with_part_of_the_scattering_W_per_m_K": {"the change of mass alone": 618, "the change of the bonds alone": 774}, "other_conductivities_W_per_m_K": {"at 200 K": {"pure": 4770, "with_defects": 903}, "at 400 K": {"pure": 1510, "with_defects": 494}, "at 600 K": {"pure": 934, "with_defects": 419}, "with boundaries that limit free paths to 20 nm, at 300 K": {"pure": 79.5, "with_defects": 64.4}, "with boundaries that limit free paths to 100 nm, at 300 K": {"pure": 319, "with_defects": 175}, "with boundaries that limit free paths to 1000 nm, at 300 K": {"pure": 1210, "with_defects": 341}}, "below_which_half_of_the_heat_is_carried_by_relaxation_times_at_300_K": {"frequency_THz": {"pure": 14}, "free_path_nm": {"pure": 490}}, "mean_scattering_rates_of_phonons_at_300_K_per_ns": {"4 THz": {"by_the_defects": 1.9, "by_their_mass_alone": 0.88, "by_their_bonds_alone": 0.31, "in_the_pure_crystal": 4.1}, "6 THz": {"by_the_defects": 74, "by_their_mass_alone": 6.8, "by_their_bonds_alone": 1.7, "in_the_pure_crystal": 8.2}, "8 THz": {"by_the_defects": 240, "by_their_mass_alone": 48, "by_their_bonds_alone": 6.9, "in_the_pure_crystal": 13}, "12 THz": {"by_the_defects": 47, "by_their_mass_alone": 310, "by_their_bonds_alone": 220, "in_the_pure_crystal": 19}, "16 THz": {"by_the_defects": 100, "by_their_mass_alone": 80, "by_their_bonds_alone": 120, "in_the_pure_crystal": 22}, "24 THz": {"by_the_defects": 110, "by_their_mass_alone": 77, "by_their_bonds_alone": 96, "in_the_pure_crystal": 42}}}, "lowest_resonance": {"frequency_THz": 7.0}, "the_guest's_neighbours": [{"to": "4 C", "distance_Å": 1.76, "stretching_constant_eV_per_Å2": 21.2}], "C's_neighbours_in_the_pure_crystal": [{"to": "4 C", "distance_Å": 1.54, "stretching_constant_eV_per_Å2": 14.2}], "principal_stiffnesses_against_moving_that_atom_alone_eV_per_Å2": {"Ni": [32.0, 32.0, 32.0], "C in the pure crystal": [45.1, 45.1, 45.1]}}}, "agreement": "At 300 K, 1e20 of these defects per cm³ lower the mean conductivity by 74% in r²SCAN, 75% in HSE06 and 74% in PBEsol. So the methods agree closely on the added resistivity, whose largest value is 1.08 times the smallest. Beside that of the C that it replaces, the guest's mean stiffness is 28% lower in r²SCAN, 34% lower in HSE06 and 29% lower in PBEsol. In every method the changes of mass and of the bonds scatter about equally. The lowest resonance is at 7.4 THz in r²SCAN, 6.9 THz in HSE06 and 7.0 THz in PBEsol.", "structure": {"host": {"cell_in_Å": {"r²SCAN": {"a": 3.561}, "HSE06": {"a": 3.543}, "PBEsol": {"a": 3.555}}, "sites_in_r²SCAN": [["C", "8a", 0.125, 0.125, 0.125]], "origin_choice": 2, "starting_structure": "a measured one from the Crystallography Open Database"}, "the_guest's_place_in_r²SCAN_as_fractions_of_the_cell": [0.125, 0.125, 0.125], "nearby_atoms_in_r²SCAN_in_Å_from_the_guest_with_x_along_a_and_y_in_the_plane_of_a_and_b": [["Ni", 0.0, 0.0, 0.0], ["C", 1.02, -1.02, 1.02], ["C", 1.02, 1.02, -1.02], ["C", -1.02, 1.02, 1.02], ["C", -1.02, -1.02, -1.02], ["C", 0.0, 1.8, 1.8], ["C", 0.0, -1.8, -1.8], ["C", -1.8, -1.8, 0.0], ["C", -1.8, 0.0, 1.8], ["C", 1.8, 1.8, 0.0], ["C", 1.8, 0.0, -1.8], ["C", 0.0, 1.8, -1.8], ["C", -1.8, 0.0, -1.8], ["C", -1.8, 1.8, 0.0], ["C", 0.0, -1.8, 1.8], ["C", 1.8, -1.8, 0.0], ["C", 1.8, 0.0, 1.8]]}, "notes": {"on all the methods": ["These values are for this defect alone, spread at random, with no clusters or precipitates. The higher concentrations may be far more than the crystal can dissolve.", "A charged defect comes with free carriers or with other defects that balance its charge, and their own scattering is left out, as is any heat that carriers conduct. For a shallow dopant, the free carriers can scatter more than the dopant does.", "Spin–orbit coupling is left out.", "In r²SCAN, the added resistivity at 1e20 per cm³ changes by 1% without the finest mesh of wavevectors, by relaxation times, and by 1.5% if the second neighbours' own force constants come from the strain alone.", "In the small supercell, one k-point leaves a force of up to 0.45 eV/Å in r²SCAN on the structure that was relaxed with several. So the defect feels its periodic images strongly there, and the other methods' differences from r²SCAN are less sure.", "The pure crystal's own force constants and scattering rates were calculated once beforehand, in 65 core-hours, which the runs below leave out.", "VASP prints its BRMIX warning once in a charged cell's first, rough run, since that starts from neutral atoms' density. That one is harmless."], "on r²SCAN": ["Left free, it lost some of the symmetry of r²SCAN's structure in the small supercell, but gained only 3 meV by that. The single k-point lacks that symmetry too and is the likely cause, so it was relaxed again with the symmetry held, and that is the structure used."]}, "run_times": ["r²SCAN relaxation in VASP (64 atoms): 259 s on 32 vCPUs (Intel Xeon).", "r²SCAN relaxation in VASP, 3 runs (64 to 216 atoms): 130 to 1,516 s each on 16 vCPUs (AMD EPYC, Intel Xeon).", "r²SCAN force constants in VASP, 2 runs (64 to 216 atoms): 341 to 1,576 s each on 16 vCPUs (AMD EPYC, Intel Xeon).", "the change in the force constants, and the supercell's stability, 4 runs: 2 s each on 4 vCPUs (AMD EPYC, Intel Xeon).", "the T-matrix, and the Boltzmann equation in phono3py, 3 runs: 301 to 333 s each on 16 vCPUs (Intel Xeon).", "the scattering's phase shifts, for any resonances, 3 runs: 107 to 117 s each on 16 vCPUs (AMD EPYC).", "HSE06 relaxation in VASP (64 atoms): 266 s on 16 vCPUs (AMD EPYC).", "HSE06 force constants in VASP (64 atoms): 1,213 s on 16 vCPUs (AMD EPYC).", "PBEsol relaxation in VASP (64 atoms): 43 s on 16 vCPUs (AMD EPYC).", "PBEsol force constants in VASP (64 atoms): 110 s on 16 vCPUs (Intel Xeon)."]}